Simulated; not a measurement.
{"formula": "MoSi", "space_group": "P2_13", "property": "optical response and colour of a metal", "method": {"name": "r²SCAN", "program": "dft", "known_error": "In our tests on 21 metals, its reflectance near 633 nm missed the measured one by 4 percentage points in the median, but by 19 to 28 in copper, TiN and AuAl₂, and in an earlier test by 38 in VN."}, "notes": ["The spectrum is that of independent particles, without local fields or spin–orbit coupling. The free electrons' damping isn't calculated, but taken as 0.1 eV. The transitions between bands are smeared by 0.1 eV, and their lifetimes, which would smooth peaks and dips, are left out.", "A reflectance is a flat surface's at normal incidence, and the colour is that of its mirror reflection in daylight. They and ε are means over polarisations. The film is free-standing and has that mean ε, and the sunlight is AM1.5G. The sphere is far smaller than the wavelength, and a value for a range is a mean over photon energy. The dip is the lowest clear local minimum from 390 to 750 nm, and its place is only rough.", "The lowest plasmon is taken as the first energy at which ε₁ rises through zero with an ε₂ under 2, or under 5 if that zero is sharp. The strongest peak of energy loss can lie far higher. Over 8 eV ε₁ often grazes zero, so the plasmon can be many eV wide, and another zero could have counted. Its energy hasn't been tested against measurement."], "caution": "The crystal's structure or ground state is in some doubt; see the notes after the results.", "structure": {"cell": {"a": 4.858}, "sites": [["Mo", "4a", 0.3633, 0.3633, 0.3633], ["Si", "4a", 0.6519, 0.6519, 0.6519]], "relaxed_in": "r²SCAN", "starting_structure": "a calculated one from the Alexandria database"}, "values": {"unscreened_plasma_energy_of_free_electrons_eV": 3.85, "lowest_plasmon_eV": 21.7, "interband_onset_eV": null, "reflectance_percent": {"450 nm": 47, "550 nm": 44, "633 nm": 39, "650 nm": 39}, "permittivity_at_633_nm": {"ε1": 6.9, "ε2": 11}, "dip_in_reflectance": {"wavelength_nm": 620, "reflectance_percent": 38}, "interband_ε2": {"0.5 eV": 95, "0.75 eV": 45, "1 eV": 32, "1.25 eV": 18, "1.5 eV": 16, "2 eV": 11, "3 eV": 18, "5 eV": 9.7}, "colour_CIELAB": {"L*": 72, "a*": -5, "b*": -5, "C*": 7}, "sunlight_absorbed_by_an_opaque_piece_percent": 46, "daylight_through_a_10_nm_film_percent": 29, "absorption_of_a_small_sphere_in_water_um2_per_um3": {"400 to 700 nm": 10, "700 to 1350 nm": 7.3}, "mean_interband_ε2_from_800_to_2500_nm": 36}, "ground_state": {"method": "r²SCAN", "program": "dft", "energy_above_hull_meV_per_atom": 107, "magnetic_order": "none"}, "notes_on_the_results": {"notes": ["The mean ε₁ first rises through zero at 1.50 eV, but with an ε₂ of 16 that is too damped to count as a plasmon. The lowest zero that is sharp, or has little loss, is the plasmon at 21.70 eV.", "Up to 8 eV, the mean ε₂ of the transitions between bands has local peaks of 24 at 3.2 eV and 17 at 6.6 eV. It is already over 1 at 0.3 eV, the lowest energy that is looked at, so no onset is given. A clear window, in which it stays under 1 just above the plasmon, is looked for only where the plasmon lies under 5 eV.", "Between 0.5 and 5 eV, a small sphere of it in water absorbs with its most prominent peak at 4.88 eV, where its cross-section for each volume is 41 μm² per μm³ and ε is 1.6 + 10i. The sphere's plasmon needs ε₁ near −3.5 and a small ε₂.", "The remaining notes are on the crystal's structure and ground state.", "Another structure of this formula, one from Alexandria in space group P4/nmm, lies 50 meV per atom below the crystal."]}, "run_times": {"this_property": ["r²SCAN single point with independent-particle optics (8 atoms, 500 k-points, 94 bands, k·p interpolation between the k-points): 52 s on 4 vCPUs (Intel Xeon)."]}}